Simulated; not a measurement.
{"material": "Al0.75Sc0.25N with La on 8.33% of the cation sites, as a (0001) film at -1% biaxial strain", "wanted": "its permittivity, stiffness and piezoelectric constants", "series": ["Wurtzites with 4 La on cation sites, in a cell of 48 formula units, as a film at -1% strain: the host changes", "Al0.75Sc0.25N with 4 X on cation sites, in a cell of 48 formula units, as a film at -1% strain: the element X changes", "Al0.75Sc0.25N with 4 La on cation sites, in a cell of 48 formula units, as a film: the strain changes", "Al0.75Sc0.25N with n La on cation sites, in a cell of 48 formula units, as a film at -1% strain: the number n changes"], "method": "Plane-wave PAW DFT in our DFT code, at 0 K, in a neutral periodic cell of 48 formula units, Al32Sc12La4N48, with a smooth cutoff centred at 570 eV (510 in HSE06). Structures were searched with the learned potential PET-MAD, and relaxed on the forces of r²SCAN+rVV10. The cations are in one fixed quasi-random arrangement. The film is a bulk cell with no surfaces, whose plane is held at this strain from the same composition's stress-free wurtzite phase (positive is tensile). Its height is free. Values in r²SCAN, PBEsol and LDA are each relaxed again in that functional, on its own lattice. Gaps are between the last filled and the first empty level on four k-points that include Γ, after a search for lower electronic states, and HSE06's are on the r²SCAN+rVV10 structures. Optical permittivities and Born charges are by perturbation theory, on k-points that our DFT code refines. The ions' harmonic response, the stiffness and the Berry phases are by finite differences on the k-point (¼, ¼, ¼).", "definitions": "Permittivities are relative and at fixed strain, stiffnesses are at fixed field, and piezoelectric constants are the proper ones. All are those of one domain, with no part from moving walls, hopping defects or a change of phase. Axis 3 is c, from a cation to the anion that it bonds along c, and the tensors are averaged about it. d33f = e33/C33 and e31f = e31 − e33·C13/C33 are a clamped film's, kt² = e33²/(e33² + ε₀·ε33·C33), and the sound speed is the longitudinal one at open circuit. Stiffnesses are the slopes of the stress in the strained state, and C13 is that of σ3. The effective polar frequency is that at which one vibration with all the Born charges' strength would give the ions' part of the permittivity. The shifts are means along axis 3, for a field or a strain along it, and linearity is tested only there. Coordinations are Hoppe's effective ones.", "known_errors": ["Mean errors of r²SCAN+rVV10 against measurements at room temperature, with marks that were set beforehand: undoped wurtzites' stiffness, 5% on 15 values (mark 10%); undoped wurtzites' piezoelectric constants, 17% on 6 values (mark 20%); undoped wurtzites' static permittivity, 8% on 5 values (mark 15%); AlScN's stiffness, 5% on 14 values (mark 10%) and 8% on 6 changes with doping (mark 50%); AlScN's piezoelectric constants e, 10% on 11 values (mark 20%) and 22% on 2 changes with doping (mark 50%); AlScN's piezoelectric constants d, 13% on 7 values (mark 30%); d33 in wurtzite alloys other than AlScN, 57% on 4 values (mark 30%), which misses; their gain in d33, 37% on 6 changes with doping (mark 50%); AlN alloys' coupling, 36% on 7 values (mark 30%) and 65% on 2 changes with doping (mark 50%), which misses; AlN alloys' sound speed, 6% on 5 values (mark 7%) and 20% on 3 changes with doping (mark 50%); AlN alloys' static permittivity, 19% on 8 values (mark 20%); wurtzites' optical permittivity, 12% on 11 values (mark 10%) and 37% on 5 changes with doping (mark 50%), which misses.", "For AlN and its alloys alone, the sizes were off by these amounts: static permittivity −35 to +15% (9 values); constants e −13 to +24% (14 values); constants d −22 to +28% (9 values); coupling −4 to +94% (7 values); stiffness −16 to +14% (19 values); optical permittivity −6 to −3% (3 values).", "Most alloys' measured values are films' or resonators', and laboratories differ by up to about half, so that error may not all be the method's. Strained films, GaN's piezoelectric constants and hosts other than AlN, GaN and ZnO weren't checked against measurements.", "Against denser k-meshes, in three alloys, the semilocal permittivities, stiffnesses and e33 moved by 0.2% at most, and the shears' e by under 2%.", "In 8 polar cells VASP, along our DFT code's patterns of shifts, differed on average by 12.6% in the ions' part of ε33, 1.2% in e33 and 0.3% in C33.", "In 12 nitride alloys, the standard deviation between two or three quasi-random arrangements was 0 to 8% in e33, 1 to 12% in d33f and 0 to 5% in ε33."], "phases": {"wurtzite": {"static_permittivity_33": {"r²SCAN+rVV10": 14.28, "r²SCAN": 14.31, "PBEsol": 15.23, "LDA": 15.06}, "static_permittivity_11": {"r²SCAN+rVV10": 10.75, "r²SCAN": 10.75, "PBEsol": 11.38, "LDA": 11.25}, "optical_permittivity_33": {"r²SCAN+rVV10": 5.41, "r²SCAN": 5.39, "PBEsol": 5.95, "LDA": 5.9}, "optical_permittivity_11": {"r²SCAN+rVV10": 5.28, "r²SCAN": 5.25, "PBEsol": 5.78, "LDA": 5.75}, "e33_C_per_m2": {"r²SCAN+rVV10": 2.08, "r²SCAN": 2.01, "PBEsol": 2.23, "LDA": 2.33}, "e31_C_per_m2": {"r²SCAN+rVV10": -0.68, "r²SCAN": -0.66, "PBEsol": -0.69, "LDA": -0.72}, "e15_C_per_m2": {"r²SCAN+rVV10": -0.52, "r²SCAN": -0.49, "PBEsol": -0.52, "LDA": -0.55}, "d33f_pm_per_V": {"r²SCAN+rVV10": 8.36, "r²SCAN": 8.15, "PBEsol": 9.91, "LDA": 9.89}, "e31f_C_per_m2": {"r²SCAN+rVV10": -1.67, "r²SCAN": -1.61, "PBEsol": -1.85, "LDA": -1.94}, "thickness_coupling_kt2_percent": {"r²SCAN+rVV10": 12.1, "r²SCAN": 11.5, "PBEsol": 14.1, "LDA": 14.8}, "C33_GPa": {"r²SCAN+rVV10": 248, "r²SCAN": 247, "PBEsol": 225, "LDA": 236}, "C11_GPa": {"r²SCAN+rVV10": 279, "r²SCAN": 279, "PBEsol": 262, "LDA": 273}, "C12_GPa": {"r²SCAN+rVV10": 151, "r²SCAN": 147, "PBEsol": 145, "LDA": 154}, "C13_GPa": {"r²SCAN+rVV10": 119, "r²SCAN": 117, "PBEsol": 117, "LDA": 124}, "C44_GPa": {"r²SCAN+rVV10": 77, "r²SCAN": 77, "PBEsol": 71, "LDA": 74}, "sound_speed_along_c_km_per_s": {"r²SCAN+rVV10": 8.57, "r²SCAN": 8.53, "PBEsol": 8.25, "LDA": 8.38}, "gap_eV": {"r²SCAN+rVV10": 2.98, "r²SCAN": 3.01, "PBEsol": 2.6, "LDA": 2.54, "HSE06": 3.82}, "lattice_constants_A": {"r²SCAN+rVV10": [3.259, 5.143], "r²SCAN": [3.263, 5.156], "PBEsol": [3.264, 5.13], "LDA": [3.239, 5.082]}, "what_explains_them_in_r²SCAN+rVV10": {"c_over_a": 1.578, "mean_u": 0.3887, "least_and_most_buckling_of_a_column_A": [0.23, 0.71], "volume_per_cation_site_A3": 23.65, "density_g_per_cm3": 3.848, "by_element": {"Al": {"coordination": 4.0, "bond_A": 1.905, "bader_charge_e": 2.49, "born_charge_11_33_e": [2.63, 2.74], "shift_against_N_pm_per_MV_per_cm": 0.29, "shift_against_N_pm_per_percent_of_strain": 0.81}, "La": {"coordination": 4.0, "bond_A": 2.314, "bader_charge_e": 1.79, "born_charge_11_33_e": [3.82, 3.83], "shift_against_N_pm_per_MV_per_cm": 0.4, "shift_against_N_pm_per_percent_of_strain": 1.69}, "Sc": {"coordination": 3.9, "bond_A": 2.084, "bader_charge_e": 1.88, "born_charge_11_33_e": [3.09, 3.29], "shift_against_N_pm_per_MV_per_cm": 0.56, "shift_against_N_pm_per_percent_of_strain": 2.41}, "N": {"coordination": 3.6, "bond_A": 1.943, "bader_charge_e": -2.28, "born_charge_11_33_e": [-2.85, -2.97]}}, "mean_stress_in_the_plane_GPa": -3.0, "effective_polar_frequency_11_33_per_cm": [558, 458], "ions'_part_of_the_permittivity_33": {"linear": 8.86, "between fields of ±1 MV/cm": 8.85}, "with_the_ions_clamped": {"e33_C_per_m2": -0.62, "C33_GPa": 374}, "ions'_part_of_e33_C_per_m2": {"linear": 2.7, "between strains of ±0.5%": 2.7}}}}, "changes": {"from": "Al0.75Sc0.25N with La on 8.33% of the cation sites, as a (0001) film at 0% biaxial strain", "the wurtzite phase's static permittivity along c": {"r²SCAN+rVV10": -0.44, "r²SCAN": -0.47, "PBEsol": -0.55, "LDA": -0.5, "methods_agree_on_the_sign": "yes"}, "the wurtzite phase's e33, in C/m²": {"r²SCAN+rVV10": -0.18, "r²SCAN": -0.19, "PBEsol": -0.21, "LDA": -0.21, "methods_agree_on_the_sign": "yes"}, "the wurtzite phase's d33 with its plane clamped, in pm/V": {"r²SCAN+rVV10": -1.3, "r²SCAN": -1.3, "PBEsol": -1.67, "LDA": -1.61, "methods_agree_on_the_sign": "yes"}, "the wurtzite phase's thickness coupling kt², in %": {"r²SCAN+rVV10": -2.3, "r²SCAN": -2.2, "PBEsol": -2.7, "LDA": -2.7, "methods_agree_on_the_sign": "yes"}, "the wurtzite phase's C33, in GPa": {"r²SCAN+rVV10": 14, "r²SCAN": 14, "PBEsol": 14, "LDA": 15, "methods_agree_on_the_sign": "yes"}}, "r²SCAN+rVV10_structure_of_the_wurtzite_phase": {"cell_A": [[9.777, 0.0, 0.0], [0.0, 11.289, 0.0], [0.0, 0.0, 10.287]], "fractional_positions": {"Al": "0.0008 0.0040 0.9974; 0.1588 0.2462 0.0178; 0.9999 0.1572 0.2539; 0.1637 0.4039 0.2538; 0.9938 0.9953 0.4978; 0.1571 0.2425 0.4948; 0.9978 0.1455 0.7462; 0.0008 0.4947 0.0255; 0.1649 0.9284 0.2539; 0.9976 0.4988 0.5063; 0.1623 0.7537 0.5183; 0.9907 0.6706 0.7474; 0.1611 0.9184 0.7441; 0.3357 0.1743 0.2631; 0.5051 0.4088 0.2699; 0.5097 0.2434 0.5000; 0.3279 0.4931 0.0254; 0.5001 0.7649 0.9957; 0.5073 0.9265 0.2549; 0.5059 0.7573 0.5019; 0.4998 0.9167 0.7429; 0.8404 0.2375 0.0135; 0.6653 0.1624 0.2567; 0.6730 0.9962 0.5012; 0.8353 0.2349 0.4975; 0.6734 0.1519 0.7434; 0.8317 0.7643 0.9889; 0.8281 0.9293 0.2476; 0.6725 0.5055 0.5038; 0.8348 0.7541 0.5137; 0.6693 0.6881 0.7419; 0.8379 0.9176 0.7472", "La": "0.1783 0.4076 0.7648; 0.0054 0.6893 0.2545; 0.8333 0.3988 0.7542; 0.6544 0.5151 0.9934", "Sc": "0.1639 0.7529 0.9720; 0.3207 0.9984 0.0131; 0.4947 0.2485 0.9960; 0.3324 0.9941 0.4779; 0.3313 0.1516 0.7383; 0.4992 0.4158 0.7209; 0.3396 0.6818 0.2333; 0.3300 0.5045 0.4700; 0.3474 0.6714 0.7463; 0.6693 0.9973 0.9899; 0.8331 0.4048 0.2515; 0.6644 0.6822 0.2574", "N": "0.0008 0.0000 0.1876; 0.1646 0.2393 0.2032; 0.9982 0.1560 0.4360; 0.1483 0.4055 0.4435; 0.9987 0.9894 0.6827; 0.1497 0.2202 0.6747; 0.0011 0.1668 0.9402; 0.1640 0.4145 0.9938; 0.0100 0.4911 0.2074; 0.1902 0.7877 0.1641; 0.9993 0.6677 0.4780; 0.1443 0.9059 0.4361; 0.0029 0.5178 0.6873; 0.1571 0.7543 0.7099; 0.9781 0.6535 0.9460; 0.1531 0.9299 0.9250; 0.3357 0.0094 0.2280; 0.5031 0.2502 0.2063; 0.3350 0.1810 0.4479; 0.5177 0.4084 0.4565; 0.3311 0.9784 0.6820; 0.5171 0.2333 0.6843; 0.3134 0.1696 0.9453; 0.4582 0.4123 0.9242; 0.3368 0.4862 0.2186; 0.5048 0.7756 0.1789; 0.3312 0.6933 0.4443; 0.5208 0.9128 0.4370; 0.3416 0.5136 0.6632; 0.5132 0.7635 0.6821; 0.3514 0.6543 0.9621; 0.4861 0.9183 0.9277; 0.6637 0.0072 0.1952; 0.8335 0.2250 0.1976; 0.6687 0.1587 0.4413; 0.8330 0.4092 0.4683; 0.6680 0.9913 0.6925; 0.8372 0.2076 0.6761; 0.6816 0.1738 0.9292; 0.8516 0.4001 0.9926; 0.6545 0.5020 0.2214; 0.8152 0.7789 0.1702; 0.6727 0.6714 0.4582; 0.8333 0.9139 0.4378; 0.6594 0.5276 0.6935; 0.8355 0.7590 0.6954; 0.6644 0.7097 0.9252; 0.8513 0.9212 0.9304"}}, "run_times": ["one phase's search with PET-MAD, and its r²SCAN+rVV10 relaxations in our DFT code, 2 runs (96 atoms): 236 to 328 s each on 4 vCPUs (AMD EPYC).", "one phase's r²SCAN+rVV10 relaxations in our DFT code as a clamped film, with starts and steps from PET-MAD (96 atoms): 148 s on 8 vCPUs (Intel Xeon).", "r²SCAN+rVV10 relaxations and responses to fields and strains, for 1 phase, in our DFT code (96 atoms): 656 s on 16 vCPUs (AMD EPYC).", "the phases relaxed again in r²SCAN, in our DFT code, with steps from PET-MAD (96 atoms): 109 s on 8 vCPUs (Intel Xeon).", "r²SCAN relaxations and responses to fields and strains, for 1 phase, in our DFT code (96 atoms): 1,391 s on 16 vCPUs (Intel Xeon).", "the phases relaxed again in PBEsol, in our DFT code, with steps from PET-MAD (96 atoms): 126 s on 8 vCPUs (AMD EPYC).", "PBEsol relaxations and responses to fields and strains, for 1 phase, in our DFT code (96 atoms): 1,347 s on 16 vCPUs (Intel Xeon).", "the phases relaxed again in LDA, in our DFT code, with steps from PET-MAD (96 atoms): 98 s on 8 vCPUs (AMD EPYC).", "LDA relaxations and responses to fields and strains, for 1 phase, in our DFT code (96 atoms): 1,094 s on 16 vCPUs (Intel Xeon).", "HSE06 single points in our DFT code, with a search for lower electronic states (96 atoms): 214 s on 16 vCPUs (Intel Xeon 6975P-C)."]}